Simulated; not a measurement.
{"formula": "Zr6ZnAs2", "space_group": "P-62m", "property": "orbital make-up of the electronic states", "method": {"name": "r²SCAN, with Löwdin's projections of the states", "program": "our DFT code", "known_error": "In our tests on 61 crystals, our DFT code and VASP agreed within 0.05 eV on a centre and 1 point on a share nine times in ten, but another choice of orbitals often changes a share by 10 to 60% of itself, and typically moves a centre by 0.1 eV, or by 0.3 for an early metal's d and 0.7 for a metal's p."}, "notes": ["Our DFT code projects the states on free atoms' orbitals, made orthogonal by Löwdin's method, and our own script averages over energy, so counts and shares are approximate.", "A shell's centre is the mean energy of the middle 80% of its filled states, over all its element's atoms, and its marks are the means around their 10% and 90% points. Its count includes its share of the bonds, so a formally empty shell has one too.", "In our tests against measurement (in arXiv:1505.05245 and arXiv:2007.11150), r²SCAN put the d states of Zn and Cd 1.6 to 3.2 eV too high.", "Energies are from the Fermi level, and states are counted down to −17 eV. A shell may have gaps between its marks, so its centre is a mean and needn't be a level. Weight in a distant band can pull a mark far out, and the centre too.", "Densities of states are of both spins, and are converged to about 5%, except beside narrow peaks and in dips. Those at the Fermi level are averaged over about 0.1 eV, so beside a steep edge they take in its tail.", "The rest of the states lies in shells that aren't named, such as most elements' outer s, or in no orbital, as between the atoms. Most metals' empty p shells aren't projected on, so their neighbours' counts and shares take in part of that weight."], "values": {"filled_shells": {"Zr 4d": {"electrons_per_atom": 3.2, "centre_eV": -1.5, "lower_mark_eV": -4.7, "upper_mark_eV": -0.3}, "Zn 3d": {"electrons_per_atom": 9.9, "centre_eV": -7.17, "lower_mark_eV": -7.2, "upper_mark_eV": -7.1}, "As 4s": {"electrons_per_atom": 1.5, "centre_eV": -11.53, "lower_mark_eV": -11.9, "upper_mark_eV": -10.0}, "As 4p": {"electrons_per_atom": 3.8, "centre_eV": -3.7, "lower_mark_eV": -4.8, "upper_mark_eV": -1.8}}, "states_at_the_fermi_level_per_eV_per_atom": 0.56, "mean_states_per_eV_per_atom_in_ranges_from_the_fermi_level": {"−1.5 to 0 eV": 1.04, "−0.3 to 0 eV": 1.02, "0 to 0.3 eV": 0.4, "0 to 1.5 eV": 0.6}, "shares_at_the_fermi_level_percent": {"Zr 4d": 86, "As 4p": 3, "Zn 3d": 1, "the rest": 10}, "states_at_the_fermi_level_per_eV_per_atom_of_its_element": {"Zr 4d": 0.73, "Zn 3d": 0.037, "As 4s": 0.007, "As 4p": 0.079}}, "structure": {"cell": {"a": 7.432, "c": 3.778}, "sites": [["Zr", "3f", 0.4129, 0, 0], ["Zr", "3g", 0.7476, 0, 0.5], ["Zn", "1a", 0, 0, 0], ["As", "2d", "1/3", "2/3", 0.5]], "relaxed_in": "r²SCAN", "starting_structure": "a calculated one from the Alexandria database"}, "ground_state": {"method": "r²SCAN", "program": "our DFT code", "energy_above_hull_meV_per_atom": 21, "magnetic_order": "none"}, "notes_on_the_results": {"notes": ["Within 1.5 eV of the Fermi level the density of states, per eV and atom and averaged over about 0.1 eV, is highest (1.61) at −0.45 eV. It stays above half of that from −1.08 to −0.08 eV. Within 1.5 eV of the Fermi level it is lowest (0.27) at +0.30 eV."]}, "run_times": {"this_property": ["Our DFT code, r²SCAN single point with density of states (9 atoms, 324 k-points, 1,700-point k-mesh for the density of states): 73 s on 4 vCPUs (AMD EPYC)."]}}